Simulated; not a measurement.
{"formula": "LaRhPtIn", "space_group": "P-6m2", "property": "orbital make-up of the electronic states", "method": {"name": "r²SCAN, with Löwdin's projections of the states", "program": "our DFT code", "known_error": "In our tests on 61 crystals, our DFT code and VASP agreed within 0.05 eV on a centre and 1 point on a share nine times in ten, but another choice of orbitals often changes a share by 10 to 60% of itself, and typically moves a centre by 0.1 eV, or by 0.3 for an early metal's d and 0.7 for a metal's p."}, "notes": ["Our DFT code projects the states on free atoms' orbitals, made orthogonal by Löwdin's method, and our own script averages over energy, so counts and shares are approximate.", "A shell's centre is the mean energy of the middle 80% of its filled states, over all its element's atoms, and its marks are the means around their 10% and 90% points. Its count includes its share of the bonds, so a formally empty shell has one too.", "Energies are from the Fermi level, and states are counted down to −12 eV, or −17 for La 5d, In 5s and In 5p. A shell may have gaps between its marks, so its centre is a mean and needn't be a level. Weight in a distant band can pull a mark far out, and the centre too.", "Densities of states are of both spins, and are converged to about 5%, except beside narrow peaks and in dips. Those at the Fermi level are averaged over about 0.1 eV, so beside a steep edge they take in its tail.", "The rest of the states lies in shells that aren't named, such as most elements' outer s, or in no orbital, as between the atoms. Most metals' empty p shells aren't projected on, so their neighbours' counts and shares take in part of that weight.", "The d shell of La is wide enough to take in part of the neighbours' states, so its weight in the filled states and at the Fermi level can be too high.", "The f shell of La is empty in the free atom, so its count is mixed in from other states, and its weight in the filled states and at the Fermi level depends much on the projection.", "These states are calculated without spin–orbit coupling, which would split In 5p and Pt 5d."], "values": {"filled_shells": {"La 5d": {"electrons_per_atom": 2.1, "centre_eV": -2.51, "lower_mark_eV": -5.6, "upper_mark_eV": -0.4}, "La 4f": {"electrons_per_atom": 0.2, "centre_eV": -1.95, "lower_mark_eV": -3.9, "upper_mark_eV": -0.5}, "Rh 4d": {"electrons_per_atom": 8.5, "centre_eV": -1.81, "lower_mark_eV": -3.7, "upper_mark_eV": -0.8}, "Pt 5d": {"electrons_per_atom": 9.0, "centre_eV": -3.09, "lower_mark_eV": -4.2, "upper_mark_eV": -1.6}, "In 5s": {"electrons_per_atom": 1.2, "centre_eV": -6.13, "lower_mark_eV": -7.4, "upper_mark_eV": -1.6}, "In 5p": {"electrons_per_atom": 2.0, "centre_eV": -3.06, "lower_mark_eV": -6.7, "upper_mark_eV": -0.6}}, "states_at_the_fermi_level_per_eV_per_atom": 0.5, "mean_states_per_eV_per_atom_in_ranges_from_the_fermi_level": {"−1.5 to 0 eV": 1.05, "−0.3 to 0 eV": 0.55, "0 to 0.3 eV": 0.45, "0 to 1.5 eV": 0.51}, "shares_at_the_fermi_level_percent": {"La 5d": 31, "Rh 4d": 22, "In 5p": 20, "Pt 5d": 7, "In 5s": 3, "La 4f": 2, "the rest": 15}, "states_at_the_fermi_level_per_eV_per_atom_of_its_element": {"La 5d": 0.62, "La 4f": 0.05, "Rh 4d": 0.45, "Pt 5d": 0.15, "In 5s": 0.056, "In 5p": 0.4}}, "structure": {"cell": {"a": 4.578, "c": 9.486}, "sites": [["La", "1a", 0, 0, 0], ["La", "1d", "1/3", "2/3", 0.5], ["Rh", "2g", 0, 0, 0.3292], ["Pt", "2h", "1/3", "2/3", 0.1726], ["In", "2i", "2/3", "1/3", 0.2559]], "relaxed_in": "r²SCAN", "starting_structure": "a calculated one from the Open Quantum Materials Database"}, "ground_state": {"method": "r²SCAN", "program": "our DFT code", "energy_above_hull_meV_per_atom": 63, "magnetic_order": "none"}, "notes_on_the_results": {"notes": ["Within 1.5 eV of the Fermi level the density of states, per eV and atom and averaged over about 0.1 eV, is highest (2.01) at −1.40 eV. It stays above half of that from −2.63 to −0.98 eV, which reaches beyond those 1.5 eV. Within 1.5 eV of the Fermi level it is lowest (0.39) at +1.25 eV."]}, "run_times": {"this_property": ["Our DFT code, r²SCAN single point with density of states (8 atoms, 324 k-points, 2,023-point k-mesh for the density of states): 83 s on 4 vCPUs (AMD EPYC)."]}}